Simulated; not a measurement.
{"formula": "CuHg(SeO3)2", "space_group": "P2_1/c", "property": "relaxed structure and ground state", "method": {"name": "r²SCAN+D3", "program": "dft", "in_general": "The crystal is relaxed with density functional theory in a plane-wave PAW code, using r²SCAN+D3, with spin. That is r²SCAN, a meta-GGA functional, with the D3(BJ) correction for dispersion forces. DFT starts from a learned potential's guess (PET-MAD or PET-OMat) where that lies near the starting structure, and from the starting structure too where the guess goes far. A few collinear magnetic orders are tried wherever a moment survives, and the relaxation keeps the starting symmetry unless such an order lowers it. All this is at 0 K, for perfectly ordered crystals, without zero-point energy, spin–orbit coupling or a Hubbard U. D3 adds an attraction between pairs of atoms, whose strength goes by their elements and their numbers of neighbours. It is used with Becke–Johnson damping and without its three-body term. D4 has one, but its pair terms differ too, since they depend on charges and have other fitted numbers. In the binding between layers, chains or molecules, that difference outweighed the triples in about half of 38 crystals that we compared. For some elements the pairs' strength can change abruptly with the number of neighbours, which put steps of up to 75 meV per atom in the energies of their measured crystals as we scaled the cells. Such steps turned up with Cr, Mn, Fe, Co, Ni, Ge, Mo, Tc, Ru, Pd, In, Sn, W, Re, Tl and Pb, though seldom with some of them.", "caveats": ["r²SCAN binds monovalent Cu in oxides too weakly against divalent Cu and the metal, by about 0.1 eV for each Cu atom in our test against measurement. So it makes Cu₂O unstable against CuO and Cu, though the real one is stable."]}, "notes": ["r²SCAN binds monovalent Cu in oxides too weakly against divalent Cu and the metal, by about 0.1 eV for each Cu atom in our test against measurement. So it makes Cu₂O unstable against CuO and Cu, though the real one is stable."], "structure": {"cell": {"a": 7.547, "b": 10.326, "c": 7.432, "beta": 94.46}, "sites": [["Cu", "4e", 0.1831, 0.0836, 0.4792], ["Hg", "4e", 0.2407, 0.0589, 0.0112], ["Se", "4e", 0.0703, 0.7204, 0.7464], ["Se", "4e", 0.4481, 0.6075, 0.1874], ["O", "4e", 0.0405, 0.6202, 0.9232], ["O", "4e", 0.0491, 0.6143, 0.5683], ["O", "4e", 0.1348, 0.2081, 0.2822], ["O", "4e", 0.2881, 0.0103, 0.7047], ["O", "4e", 0.3686, 0.013, 0.342], ["O", "4e", 0.4904, 0.6401, 0.411]], "relaxed_in": "r²SCAN+D3", "starting_structure": "a measured one from the Crystallography Open Database", "before_relaxation": {"space_group": "P2_1/c", "cell": {"a": 7.583, "b": 10.367, "c": 7.413, "beta": 95.01}, "sites": [["Cu", "4e", 0.1831, 0.082, 0.4806], ["Hg", "4e", 0.2398, 0.055, 0.0091], ["Se", "4e", 0.0682, 0.7185, 0.7444], ["Se", "4e", 0.4515, 0.6086, 0.1905], ["O", "4e", 0.0391, 0.6163, 0.9184], ["O", "4e", 0.0493, 0.6152, 0.5646], ["O", "4e", 0.1355, 0.2121, 0.2869], ["O", "4e", 0.293, 0.0078, 0.7077], ["O", "4e", 0.3685, 0.0153, 0.3411], ["O", "4e", 0.4971, 0.6423, 0.4134]]}}, "values": {"volume_Å3_per_atom": 14.44, "density_g_per_cm3": 5.96, "formation_energy_eV_per_atom": -0.758, "band_gap_eV": 1.71, "least_direct_gap_eV": 1.71, "magnetic_order": "antiferromagnetic", "net_spin_moment_μB_per_formula_unit": 0.0, "largest_atomic_spin_moment_μB": 0.68}, "measured": ["Measured at an unlisted temperature: a = 7.583 Å, b = 10.367 Å, c = 7.413 Å and β = 95.01° (Cao et al., Dalton Transactions, 2015; COD 7035128). The relaxed volume is 0.5% smaller. In the measured cell, the relaxed fractional coordinates put every atom within 0.06 Å of its measured place."], "notes_on_the_results": {"notes": ["Relaxed CuHg(SeO₃)₂: space group P2_1/c, 40 atoms in the primitive cell, 14.44 Å³ per atom, 5.96 g/cm³", "Neighbours: Cu has 5 O (4 at 1.93 to 1.96 and 1 at 2.39 Å). Hg has 6 O at 2.23 to 2.71 Å [1 more O at 2.92 Å]. Se1 and Se2 have 3 O at 1.70 to 1.73 Å [SeO₃ trigonal pyramid]. O1 has 1 Se at 1.70 Å and 2 Cu at 1.93 and 2.39 Å. O2 has 1 Se at 1.72 Å and 2 Hg at 2.29 and 2.36 Å. O3 and O5 have 1 Se at 1.71 to 1.72 Å, 1 Cu at 1.94 to 1.96 Å (Se–O–Cu 118 to 119°) and 1 Hg at 2.61 to 2.71 Å. O4 has 1 Se at 1.73 Å, 1 Cu at 1.95 Å (Se–O–Cu 117°) and 1 Hg at 2.39 Å. O6 has 1 Se at 1.70 Å and 1 Hg at 2.23 Å (Se–O–Hg 106°). The shortest Cu–Cu distance is 3.29 Å, Cu–Hg 3.55 Å and Hg–Hg 3.82 Å.", "Formation energy: −0.758 eV per atom, from fcc Cu (space group Fm-3m), solid Hg (space group R-3m), trigonal Se (space group P3_121) and O₂ molecules.", "Magnetism: antiferromagnetic, with no net moment. Spins are parallel out to 3.29 Å, and opposed in 1/3 of the Cu–Cu pairs at 5.06 Å and in none at 6.67 Å. The spins form (100) layers 2.8 to 4.8 Å apart, two up and two down. The moments within atomic spheres, whose radii are about 0.4 of each atom's shortest bond and so grow with it, are Cu ±0.68, O1 ±0.07, O3 ±0.07, O4 ±0.05, O5 ±0.07 μB.", "This is the lowest state found from 14 collinear starts. On the structure relaxed from parallel spins, rougher runs with fewer k-points give the states these energies in meV per Cu, by the share of Cu–Cu pairs that are opposed: this order (none at 3.29 Å and 1/3 at 5.06 Å), −1.8; all at 3.29 Å and 1/3 at 5.06 Å, −0.4; parallel, 0; none at 3.29 Å and 2/3 at 5.06 Å, +0.1. With the full k-points, and relaxed only where that promised a gain, this state lies 1.8 meV per Cu below parallel spins. Relaxing this order promised next to no gain, so its structure is the one to which the parallel start relaxed. The list leaves out further states, from +0.6 up.", "Band gap (r²SCAN+D3): 1.71 eV, direct. That is in the zone of the magnetic cell, which is twice as large as the crystal's primitive cell and folds its bands."]}, "run_times": {"this_calculation": ["The learned potential PET-MAD, first guess at the structure, which DFT may not use (40 atoms): 31 s on 4 vCPUs (AMD EPYC).", "r²SCAN+D3 single point, 18 runs (spin-polarised): from 12 s (80 atoms, 6 k-points, light settings) to 2.8 min (40 atoms, 72 k-points) on 16 vCPUs, summing to 11 min.", "r²SCAN+D3 single point (40 atoms, 12 k-points, light settings): 15 s on 4 vCPUs (AMD EPYC).", "r²SCAN+D3 relaxation (40 atoms, 16 k-points, spin-polarised, 7 steps): 41 s on 16 vCPUs (Intel Xeon).", "r²SCAN+D3 single point with band energies, 2 runs (80 atoms, 36 k-points, spin-polarised): 2.1 min (bands at 20 k-points) and 2.9 min (bands at 34 k-points) on 16 vCPUs (Intel Xeon).", "s-dftd3, D3 dispersion energies at several volumes (40 atoms): 1 s on 4 vCPUs (Intel Xeon).", "Together these used 4.4 vCPU-hours."]}}